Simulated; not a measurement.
{"series": "Guests in place of Ti at the coincidence interface of C54 TiSi2(001) with bcc Ta(110)", "what_changes": "the guest", "about": "These values are gathered from the members' own records, and the series may have further members that aren't given here. A pair of members is compared in the methods that have both. The methods disagree on it if two put it in opposite orders, each by more than any stated margin, and it's otherwise too close to tell if one is within that margin. Signs are counted likewise. A percentage is null where the mean size is within the margin. Agreement between methods doesn't show that they're right.", "quantities": [{"quantity": "segregation energy, in eV: the guest's lowest form at the interface less its lowest in the bulk, so negative where it's bound", "methods_and_checks": [{"for": ["Al in place of Ti", "Si in place of Ti", "P in place of Ti", "S in place of Ti", "Cl in place of Ti", "Ru in place of Ti", "W in place of Ti"], "about": "r²SCAN relaxations, from a learned potential's search, with the other methods as single points on those structures, scaled to their own lattices. They're at 0 K, with one guest in a small periodic cell. A guest is kept to its named sort of site, in the bulk too, though it may prefer another. In our tests on 6 cases at interfaces, twice the area moved the lowest segregation energy by 0.04 eV on average (8% of the mean size, and at most 0.11 eV), and the change in the work of separation by 0.07 eV on average (8% of the mean size, and at most 0.18 eV). Harder searches on other potentials found a form over 0.05 eV lower, in the bulk or at the interface, in none of 20 random cases, and on the faces in 4 of 20. None of those tests had a compound wire or SiO2. Too few measurements could be compared to pass or fail our segregation energies at interfaces. Against the only one, a loosely measured enthalpy at Al's interface with Al₂O₃, r²SCAN bound the guest too weakly, by 57% of the measured size."}, {"for": ["Mn in place of Ti"], "about": "r²SCAN relaxations, from a learned potential's search, with the other methods as single points on those structures, scaled to their own lattices. They're at 0 K, with one guest in a small periodic cell. A guest is kept to its named sort of site, in the bulk too, though it may prefer another. In our tests on 6 cases at interfaces, twice the area moved the lowest segregation energy by 0.04 eV on average (8% of the mean size, and at most 0.11 eV), and the change in the work of separation by 0.07 eV on average (8% of the mean size, and at most 0.18 eV). Harder searches on other potentials found a form over 0.05 eV lower, in the bulk or at the interface, in none of 20 random cases, and on the faces in 4 of 20. None of those tests had a compound wire or SiO2. Too few measurements could be compared to pass or fail our segregation energies at interfaces. Against the only one, a loosely measured enthalpy at Al's interface with Al₂O₃, r²SCAN bound the guest too weakly, by 57% of the measured size."}], "members": [{"member": "Al in place of Ti", "r²SCAN": -1.95, "PBEsol": -1.95, "RPBE": -1.86}, {"member": "Si in place of Ti", "r²SCAN": -3.24, "PBEsol": -3.1, "RPBE": -2.99}, {"member": "P in place of Ti", "r²SCAN": -3.53, "PBEsol": -3.37, "RPBE": -3.16}, {"member": "S in place of Ti", "r²SCAN": -3.26, "PBEsol": -3.15, "RPBE": -2.96}, {"member": "Cl in place of Ti", "r²SCAN": -3.75, "PBEsol": -3.57, "RPBE": -3.44}, {"member": "Mn in place of Ti", "r²SCAN": -0.82, "RPBE": -0.7}, {"member": "Ru in place of Ti", "r²SCAN": -0.75, "PBEsol": -0.76, "RPBE": -0.74}, {"member": "W in place of Ti", "r²SCAN": -0.07, "PBEsol": -0.07, "RPBE": -0.1}], "agreement": {"margin": 0.05, "all methods": {"on_each_member's_sign": {"agree": 8, "disagree": 0}, "on_each_pair's_order": {"agree": 26, "disagree": 0, "too_close_to_tell": 2}}, "RPBE against r²SCAN": {"on_each_member's_sign": {"agree": 8, "disagree": 0}, "on_each_pair's_order": {"agree": 26, "disagree": 0, "too_close_to_tell": 2}, "mean_difference": 0.177, "mean_absolute_difference_as_percent_of_the_mean_size": 8.5, "mean_absolute_difference_in_changes_between_members_as_percent_of_their_mean_size": 10.5}, "PBEsol against r²SCAN": {"on_each_member's_sign": {"agree": 7, "disagree": 0}, "on_each_pair's_order": {"agree": 20, "disagree": 0, "too_close_to_tell": 1}, "mean_difference": 0.0829, "mean_absolute_difference_as_percent_of_the_mean_size": 3.6, "mean_absolute_difference_in_changes_between_members_as_percent_of_their_mean_size": 5.8}}}, {"quantity": "change in the ideal work of separation, in eV for each guest, when the interface is parted into two free faces, with the guest on the face of the wire", "methods_and_checks": [{"for": ["Al in place of Ti", "Si in place of Ti", "S in place of Ti", "Cl in place of Ti", "Ru in place of Ti", "W in place of Ti"], "about": "r²SCAN relaxations, from a learned potential's search, with the other methods as single points on those structures, scaled to their own lattices. They're at 0 K, with one guest in a small periodic cell. A guest is kept to its named sort of site, in the bulk too, though it may prefer another. In our tests on 6 cases at interfaces, twice the area moved the lowest segregation energy by 0.04 eV on average (8% of the mean size, and at most 0.11 eV), and the change in the work of separation by 0.07 eV on average (8% of the mean size, and at most 0.18 eV). Harder searches on other potentials found a form over 0.05 eV lower, in the bulk or at the interface, in none of 20 random cases, and on the faces in 4 of 20. None of those tests had a compound wire or SiO2. This sort missed its lab check, of the sign of a guest's effect on adhesion. With the guest in the lowest form that counted on either face, r²SCAN (in some cases r²SCAN+rVV10) had the right sign in 12 of 13 cases where it lowers a measured adhesion, and in 6 of 11 where it raises one (3 of 11 before we found values on oxides' faces unsound, and stopped counting them). With the guest kept on the wire's face those were 9 of 13 and 9 of 11. Most of the measurements are loose, and a bare face can be far more reactive than a real one."}, {"for": ["Mn in place of Ti"], "about": "r²SCAN relaxations, from a learned potential's search, with the other methods as single points on those structures, scaled to their own lattices. They're at 0 K, with one guest in a small periodic cell. A guest is kept to its named sort of site, in the bulk too, though it may prefer another. In our tests on 6 cases at interfaces, twice the area moved the lowest segregation energy by 0.04 eV on average (8% of the mean size, and at most 0.11 eV), and the change in the work of separation by 0.07 eV on average (8% of the mean size, and at most 0.18 eV). Harder searches on other potentials found a form over 0.05 eV lower, in the bulk or at the interface, in none of 20 random cases, and on the faces in 4 of 20. None of those tests had a compound wire or SiO2. This sort missed its lab check, of the sign of a guest's effect on adhesion. With the guest in the lowest form that counted on either face, r²SCAN (in some cases r²SCAN+rVV10) had the right sign in 12 of 13 cases where it lowers a measured adhesion, and in 6 of 11 where it raises one (3 of 11 before we found values on oxides' faces unsound, and stopped counting them). With the guest kept on the wire's face those were 9 of 13 and 9 of 11. Most of the measurements are loose, and a bare face can be far more reactive than a real one."}], "members": [{"member": "Al in place of Ti", "note": "The clean TiSi2 parts more easily within itself, so this isn't where the joint would break, and its own atoms may also gain by staying on the other face.", "r²SCAN": -0.35, "PBEsol": -0.21, "RPBE": -0.24}, {"member": "Si in place of Ti", "note": "The clean TiSi2 parts more easily within itself, so this isn't where the joint would break, and its own atoms may also gain by staying on the other face.", "r²SCAN": -0.38, "PBEsol": -0.11, "RPBE": -0.28}, {"member": "S in place of Ti", "note": "The clean TiSi2 parts more easily within itself, so this isn't where the joint would break, and its own atoms may also gain by staying on the other face.", "r²SCAN": -1.85, "PBEsol": -1.34, "RPBE": -1.77}, {"member": "Cl in place of Ti", "note": "A form that counts on the faces moves three or more of the host's atoms by over 0.6 Å in this narrow cell, so its energy may depend on the coverage. The clean TiSi2 parts more easily within itself, so this isn't where the joint would break, and its own atoms may also gain by staying on the other face.", "r²SCAN": -2.53, "PBEsol": -2.02, "RPBE": -2.6}, {"member": "Mn in place of Ti", "r²SCAN": -0.23, "RPBE": -0.06}, {"member": "Ru in place of Ti", "note": "The clean TiSi2 parts more easily within itself, so this isn't where the joint would break, and its own atoms may also gain by staying on the other face.", "r²SCAN": -0.25, "PBEsol": 0.15, "RPBE": -0.07}, {"member": "W in place of Ti", "note": "The clean TiSi2 parts more easily within itself, so this isn't where the joint would break, and its own atoms may also gain by staying on the other face.", "r²SCAN": 0.13, "PBEsol": 0.21, "RPBE": 0.15}], "agreement": {"margin": 0.05, "all methods": {"on_each_member's_sign": {"agree": 6, "disagree": 1}, "on_each_pair's_order": {"agree": 19, "disagree": 0, "too_close_to_tell": 2}}, "RPBE against r²SCAN": {"on_each_member's_sign": {"agree": 7, "disagree": 0}, "on_each_pair's_order": {"agree": 19, "disagree": 0, "too_close_to_tell": 2}, "mean_difference": 0.0843, "mean_absolute_difference_as_percent_of_the_mean_size": 12.8, "mean_absolute_difference_in_changes_between_members_as_percent_of_their_mean_size": 9.5}, "PBEsol against r²SCAN": {"on_each_member's_sign": {"agree": 5, "disagree": 1}, "on_each_pair's_order": {"agree": 14, "disagree": 0, "too_close_to_tell": 1}, "mean_difference": 0.318, "mean_absolute_difference_as_percent_of_the_mean_size": 34.8, "mean_absolute_difference_in_changes_between_members_as_percent_of_their_mean_size": 18.7}}}, {"quantity": "change in the ideal work of separation, in eV for each guest, when the interface is parted into two free faces, with the guest on the face of the other material", "methods_and_checks": [{"for": ["Al in place of Ti", "Si in place of Ti", "S in place of Ti", "Cl in place of Ti", "Ru in place of Ti", "W in place of Ti"], "about": "r²SCAN relaxations, from a learned potential's search, with the other methods as single points on those structures, scaled to their own lattices. They're at 0 K, with one guest in a small periodic cell. A guest is kept to its named sort of site, in the bulk too, though it may prefer another. In our tests on 6 cases at interfaces, twice the area moved the lowest segregation energy by 0.04 eV on average (8% of the mean size, and at most 0.11 eV), and the change in the work of separation by 0.07 eV on average (8% of the mean size, and at most 0.18 eV). Harder searches on other potentials found a form over 0.05 eV lower, in the bulk or at the interface, in none of 20 random cases, and on the faces in 4 of 20. None of those tests had a compound wire or SiO2. This sort missed its lab check, of the sign of a guest's effect on adhesion. With the guest in the lowest form that counted on either face, r²SCAN (in some cases r²SCAN+rVV10) had the right sign in 12 of 13 cases where it lowers a measured adhesion, and in 6 of 11 where it raises one (3 of 11 before we found values on oxides' faces unsound, and stopped counting them). With the guest kept on the wire's face those were 9 of 13 and 9 of 11. Most of the measurements are loose, and a bare face can be far more reactive than a real one."}, {"for": ["Mn in place of Ti"], "about": "r²SCAN relaxations, from a learned potential's search, with the other methods as single points on those structures, scaled to their own lattices. They're at 0 K, with one guest in a small periodic cell. A guest is kept to its named sort of site, in the bulk too, though it may prefer another. In our tests on 6 cases at interfaces, twice the area moved the lowest segregation energy by 0.04 eV on average (8% of the mean size, and at most 0.11 eV), and the change in the work of separation by 0.07 eV on average (8% of the mean size, and at most 0.18 eV). Harder searches on other potentials found a form over 0.05 eV lower, in the bulk or at the interface, in none of 20 random cases, and on the faces in 4 of 20. None of those tests had a compound wire or SiO2. This sort missed its lab check, of the sign of a guest's effect on adhesion. With the guest in the lowest form that counted on either face, r²SCAN (in some cases r²SCAN+rVV10) had the right sign in 12 of 13 cases where it lowers a measured adhesion, and in 6 of 11 where it raises one (3 of 11 before we found values on oxides' faces unsound, and stopped counting them). With the guest kept on the wire's face those were 9 of 13 and 9 of 11. Most of the measurements are loose, and a bare face can be far more reactive than a real one."}], "members": [{"member": "Al in place of Ti", "note": "The clean TiSi2 parts more easily within itself, so this isn't where the joint would break, and its own atoms may also gain by staying on the other face.", "r²SCAN": -0.14, "PBEsol": 0.15, "RPBE": -0.05}, {"member": "Si in place of Ti", "note": "The clean TiSi2 parts more easily within itself, so this isn't where the joint would break, and its own atoms may also gain by staying on the other face.", "r²SCAN": -1.12, "PBEsol": -0.6, "RPBE": -0.94}, {"member": "S in place of Ti", "note": "The clean TiSi2 parts more easily within itself, so this isn't where the joint would break, and its own atoms may also gain by staying on the other face.", "r²SCAN": -3.52, "PBEsol": -3.08, "RPBE": -3.34}, {"member": "Cl in place of Ti", "note": "A form that counts on the faces moves three or more of the host's atoms by over 0.6 Å in this narrow cell, so its energy may depend on the coverage. The clean TiSi2 parts more easily within itself, so this isn't where the joint would break, and its own atoms may also gain by staying on the other face.", "r²SCAN": -3.92, "PBEsol": -3.6, "RPBE": -3.76}, {"member": "Mn in place of Ti", "r²SCAN": 0.68, "RPBE": 1.02}, {"member": "Ru in place of Ti", "note": "The clean TiSi2 parts more easily within itself, so this isn't where the joint would break, and its own atoms may also gain by staying on the other face.", "r²SCAN": 1.32, "PBEsol": 1.78, "RPBE": 1.13}, {"member": "W in place of Ti", "note": "The clean TiSi2 parts more easily within itself, so this isn't where the joint would break, and its own atoms may also gain by staying on the other face.", "r²SCAN": 2.63, "PBEsol": 2.87, "RPBE": 2.36}], "agreement": {"margin": 0.05, "all methods": {"on_each_member's_sign": {"agree": 6, "disagree": 1}, "on_each_pair's_order": {"agree": 21, "disagree": 0}}, "RPBE against r²SCAN": {"on_each_member's_sign": {"agree": 6, "disagree": 0, "too_close_to_tell": 1}, "on_each_pair's_order": {"agree": 21, "disagree": 0}, "mean_difference": 0.07, "mean_absolute_difference_as_percent_of_the_mean_size": 10.6, "mean_absolute_difference_in_changes_between_members_as_percent_of_their_mean_size": 8.5}, "PBEsol against r²SCAN": {"on_each_member's_sign": {"agree": 5, "disagree": 1}, "on_each_pair's_order": {"agree": 15, "disagree": 0}, "mean_difference": 0.378, "mean_absolute_difference_as_percent_of_the_mean_size": 17.9, "mean_absolute_difference_in_changes_between_members_as_percent_of_their_mean_size": 4.2}}}]}